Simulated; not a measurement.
{"formula": "K3NdSi2O7", "space_group": "P6_3/mcm", "property": "Bader charges", "method": {"name": "r²SCAN, with Bader's analysis of the density", "program": "our DFT code", "known_error": "In our tests on ten compounds of lanthanides with 4f in the core, our DFT code's charge on the lanthanide was 0.03 to 0.08 e higher than VASP's, and no other element's differed by more."}, "notes": ["Sites are numbered by element in the order of the structure's list, and are given only where an element's atoms differ by 0.05 e or more.", "A Bader charge is not an oxidation state: in a salt it's usually smaller, and in an alloy it also counts how the atoms share the space.", "Our own script averages the atoms' charges, and gives any maximum of the density on a bond between two like atoms of a non-metal or metalloid to those atoms.", "The remaining notes are on the crystal's structure and ground state.", "Nd is calculated as trivalent, with its 4f electrons held in the core, so their moment and levels are left out. Its PAW file is pslibrary's, regenerated with an added f projector that was set by agreement with VASP.", "The gap in r²SCAN is usually too narrow, but the 4f levels that are left out, above all Pr's and Tb's, can really lie inside a wide gap, and make the real one narrower still."], "caution": "The crystal's structure or ground state is in some doubt; see the notes after the results.", "values": {"mean_charges_e": {"K": 0.86, "Nd": 2.27, "Si": 3.31, "O": -1.64}, "charges_of_unlike_sites_e": {"O1": -1.72, "O2": -1.62, "O3": -1.62}, "mean_basin_volumes_Å3": {"K": 20.2, "Nd": 16.9, "Si": 2.8, "O": 17.8}}, "structure": {"cell": {"a": 10.074, "c": 14.613}, "sites": [["K", "2b", 0, 0, 0], ["K", "4c", "1/3", "2/3", 0.25], ["K", "12k", 0.33, 0, 0.088], ["Nd", "2a", 0, 0, 0.25], ["Nd", "4d", "1/3", "2/3", 0], ["Si", "12k", 0.3398, 0, 0.6438], ["O", "6g", 0.6, 0, 0.25], ["O", "12k", 0.1789, 0, 0.6441], ["O", "24l", 0.1525, 0.4739, 0.5946]], "relaxed_in": "r²SCAN", "starting_structure": "a calculated one from the Materials Project"}, "ground_state": {"method": "r²SCAN", "program": "our DFT code", "energy_above_hull_meV_per_atom": 0, "magnetic_order_without_4f_moments": "none"}, "notes_on_the_results": {"notes": ["The basins leave out 3% of the cell, where the density is under 0.001 electrons per bohr³.", "The remaining notes are on the crystal's structure and ground state.", "Learned potentials relaxed some other structures of this formula and put them higher, and DFT didn't calculate them, so one may still be lower."]}, "run_times": {"this_property": ["Our DFT code, r²SCAN single point with Bader charges (78 atoms, 48 k-points): 49 s on 16 vCPUs (AMD EPYC)."]}}